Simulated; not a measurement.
{"formula": "CdSiAsP", "space_group": "I2_12_12_1", "property": "Seebeck coefficient against doping and temperature", "of": {"carriers": "holes"}, "method": {"name": "Boltzmann equation at a constant relaxation time, on HSE06's bands with spin–orbit coupling, as our own script fitted them to its levels and r²SCAN's", "program": "The DFT code and BoltzTraP2 26.3.1"}, "notes": ["Each mass is that of one parabolic band with as many holes and the same conductivity or Seebeck coefficient.", "The values without an axis are for grains of all orientations side by side.", "While one sign of carrier conducts, the coefficient depends on how the relaxation time changes with energy, and not on its length. The second set of values has scattering in proportion to the density of states, which in doped crystals missed measurements by more, nearly always falling short, and sometimes had the wrong sign.", "Doping only moves the Fermi level in the static crystal's bands, which is crude at 10²¹ per cm³. Phonon drag and polarons are left out, and whether the crystal can be so doped or so heated isn't calculated.", "The remaining notes are on the crystal's structure and ground state.", "The gap in r²SCAN is typically 20 to 30% too narrow, by our tests."], "caution": "Some of these results are doubtful; see the notes after them.", "values": {"net_doping_per_cm3": [1e+18, 1e+19, 1e+20, 1e+21], "seebeck_coefficient_microvolt_per_K": {"300 K": [396, 223, 128, 68], "600 K": [593, 401, 238, 116], "900 K": [695, 498, 310, 150]}, "seebeck_coefficient_with_scattering_by_density_of_states_microvolt_per_K": {"300 K": [296, 115, 24, 8], "600 K": [431, 238, 83, 18], "900 K": [530, 334, 154, 41]}, "seebeck_coefficient_by_axis_microvolt_per_K": {"a": {"300 K": [420, 244, 132, 66], "600 K": [604, 410, 240, 116], "900 K": [700, 502, 314, 153]}, "b": {"300 K": [422, 245, 135, 73], "600 K": [612, 418, 250, 118], "900 K": [704, 507, 317, 149]}, "c": {"300 K": [369, 196, 118, 66], "600 K": [569, 378, 226, 112], "900 K": [682, 485, 301, 146]}}, "conductivity_over_relaxation_time_1e18_per_ohm_m_s": {"300 K": [0.071, 0.66, 5.3, 39], "600 K": [0.051, 0.5, 4.6, 35], "900 K": [0.039, 0.38, 3.7, 29]}, "conductivity_over_relaxation_time_by_axis_1e18_per_ohm_m_s": {"a": {"300 K": [0.06, 0.58, 5.5, 38], "600 K": [0.05, 0.49, 4.6, 35], "900 K": [0.039, 0.39, 3.7, 30]}, "b": {"300 K": [0.053, 0.52, 4.9, 40], "600 K": [0.046, 0.46, 4.4, 35], "900 K": [0.037, 0.37, 3.6, 30]}, "c": {"300 K": [0.1, 0.87, 5.5, 38], "600 K": [0.058, 0.56, 4.7, 34], "900 K": [0.04, 0.4, 3.7, 29]}}, "undoped_seebeck_coefficient_microvolt_per_K": {"900 K": -340}, "undoped_seebeck_coefficient_with_scattering_by_density_of_states_microvolt_per_K": {"900 K": -715}, "undoped_seebeck_coefficient_by_axis_microvolt_per_K": {"a": {"900 K": -355}, "b": {"900 K": -406}, "c": {"900 K": -247}}, "undoped_conductivity_over_relaxation_time_1e18_per_ohm_m_s": {"900 K": 6.2e-05}, "undoped_conductivity_over_relaxation_time_by_axis_1e18_per_ohm_m_s": {"a": {"900 K": 6.4e-05}, "b": {"900 K": 6.5e-05}, "c": {"900 K": 5.7e-05}}, "undoped_carriers_of_each_sign_per_cm3": {"900 K": 550000000000000.0}, "fermi_level_below_the_valence_band_top_eV": {"300 K": [-0.05, 0.02, 0.12, 0.27], "600 K": [-0.19, -0.06, 0.07, 0.25], "900 K": [-0.37, -0.19, -0.01, 0.21]}, "conductivity_mass_in_electron_masses": {"300 K": [0.4, 0.43, 0.53, 0.72], "600 K": [0.55, 0.56, 0.62, 0.81], "900 K": [0.73, 0.73, 0.77, 0.96]}, "seebeck_mass_in_electron_masses": {"300 K": [0.47, 0.54, 1.1, 2.3], "600 K": [1.1, 1.1, 1.4, 2.1], "900 K": [1.6, 1.6, 1.7, 2.0]}, "highest_power_factor_over_relaxation_time_1e10_W_per_m_K2_s": {"300 K": 19, "600 K": 47, "900 K": 66}, "doping_at_that_power_factor_per_cm3": {"300 K": 8e+20, "600 K": 8e+20, "900 K": 9e+20}, "seebeck_coefficient_at_that_power_factor_microvolt_per_K": {"300 K": 74, "600 K": 128, "900 K": 157}, "with_a_coefficient_of_at_least_100_microvolt_per_K": {"highest_power_factor_over_relaxation_time_1e10_W_per_m_K2_s": {"300 K": 14}, "doping_at_that_power_factor_per_cm3": {"300 K": 3e+20}, "seebeck_coefficient_at_that_power_factor_microvolt_per_K": {"300 K": 100}}, "gap_of_these_bands_eV": 1.82}, "structure": {"cell": {"a": 5.766, "b": 5.846, "c": 10.705}, "sites": [["Cd", "4c", 0, 0.25, 0.1173], ["Si", "4c", 0, 0.25, 0.6208], ["As", "4a", 0.2884, 0, 0.25], ["P", "4b", 0.25, 0.5485, 0]], "relaxed_in": "r²SCAN", "starting_structure": "a calculated one, made by putting other elements into a structure from the Materials Project or the Crystallography Open Database and relaxing it with the learned potential PET-OMat"}, "ground_state": {"method": "r²SCAN", "program": "dft", "energy_above_hull_meV_per_atom": 6, "magnetic_order": "none"}, "notes_on_the_results": {"notes": ["The bands are r²SCAN's, corrected by a fit to HSE06's own levels at 44 k-points. Near the edges the fit misses a point that is left out of it by about 2 meV, on average.", "The bands have a gap of 1.82 eV, against a gap of 1.47 eV in r²SCAN with spin–orbit coupling.", "Within 0.3 eV of their top, the valence bands have maxima at Γ (one valley), at Γ (one valley, 0.20 eV lower) and at a point near k = (0, 0.61, 0) (2 valleys, 0.20 eV lower). Here k is in the reciprocal axes of the conventional cell. Valleys with a barrier of under 15 meV between them count as one. Where two bands cross, the interpolation can make the crossing look like a valley.", "The sums count the calculated bands' states within 1.2 eV of the band edges, with BoltzTraP2's limit on the Fermi function's argument (fd._FD_XMAX) set to 60. For the second set, our script finds the mean squared velocity at each energy in bins of 0.005 meV, on up to eight randomly shifted k-meshes.", "BoltzTraP2 interpolated the bands from 285 k-points that symmetry leaves distinct, and misses further points near the edges by about 1 meV. As a check, the sums were repeated with those further points in the interpolation, with other random shifts. That changes the given tables of Seebeck coefficients and conductivities by 2% or less, with a coefficient's size taken as at least 86 μV/K and at most 500.", "The undoped values hang on the gap, and the coefficient above all on the assumption that electrons and holes have the same relaxation time. At 900 K they hold only for a perfect crystal, since a real one's defects can outnumber so few carriers. At 300 and 600 K so few carriers cross the gap that they aren't given.", "The highest power factor is sought among the dopings of 10¹⁷ to 10²¹ per cm³ that give the coefficient the carriers' own sign, and leave the Fermi level within 0.5 eV of the gap. At 300 K its coefficient is under 100 μV/K in size, so the carriers' own conduction of heat would leave a poor thermoelectric."], "on_the_method": {"known_error": "In our only tests with gaps over 1 eV in r²SCAN, on three oxides and TiCoSb, whose gaps reach 2.2 eV, it fell short of all 14 measured coefficients, typically by a third."}}, "run_times": {"this_property": ["r²SCAN+SOC single point with band energies, 3 runs (8 atoms, 72 k-points): from 17 s (bands at 48 k-points) to 36 s (bands at 132 k-points) on 16 vCPUs (AMD EPYC), summing to 89 s.", "r²SCAN+SOC single point with band energies, 2 runs (8 atoms, 72 k-points): 26 s (bands at 3 k-points) and 27 s (bands at 8 k-points) on 4 vCPUs (AMD EPYC).", "Gaussian-process model of a hybrid's correction to the bands, 3 runs: 2 s each on 4 vCPUs (Intel Xeon), summing to 6 s.", "HSE06+SOC single point with band energies, 2 runs (8 atoms, 3×3×3 k-mesh, light settings): 2.4 min (bands at 16 k-points) and 2.5 min (bands at 20 k-points) on 16 vCPUs (AMD EPYC).", "BoltzTraP2, band interpolation and Boltzmann transport, 2 runs (8 atoms, 14 bands): 16 s (317 irreducible k-points) and 18 s (285 irreducible k-points) on 4 vCPUs (AMD EPYC).", "BoltzTraP2, band interpolation and search for valleys (8 atoms, 14 bands, 285 irreducible k-points): 4 s on 4 vCPUs (Intel Xeon).", "Together these used 1.8 vCPU-hours."]}}